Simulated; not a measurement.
{"formula": "Y6Mg23Zn", "space_group": "Fm-3m", "property": "optical response and colour of a metal", "method": {"name": "r²SCAN", "program": "dft", "known_error": "In our tests on 21 metals, its reflectance near 633 nm missed the measured one by 4 percentage points in the median, but by 19 to 28 in copper, TiN and AuAl₂, and in an earlier test by 38 in VN."}, "notes": ["The spectrum is that of independent particles, without local fields or spin–orbit coupling. The free electrons' damping isn't calculated, but taken as 0.1 eV. The transitions between bands are smeared by 0.1 eV, and their lifetimes, which would smooth peaks and dips, are left out.", "A reflectance is a flat surface's at normal incidence, and the colour is that of its mirror reflection in daylight. They and ε are means over polarisations. The film is free-standing and has that mean ε, and the sunlight is AM1.5G. The sphere is far smaller than the wavelength, and a value for a range is a mean over photon energy. The dip is the lowest clear local minimum from 390 to 750 nm, and its place is only rough.", "The lowest plasmon is taken as the first energy at which ε₁ rises through zero with an ε₂ under 2, or under 5 if that zero is sharp. The strongest peak of energy loss can lie far higher. Over 8 eV ε₁ often grazes zero, so the plasmon can be many eV wide, and another zero could have counted. Its energy hasn't been tested against measurement."], "values": {"unscreened_plasma_energy_of_free_electrons_eV": 2.64, "lowest_plasmon_eV": 11.31, "interband_onset_eV": null, "reflectance_percent": {"450 nm": 69, "550 nm": 67, "633 nm": 66, "650 nm": 66}, "permittivity_at_633_nm": {"ε1": -11, "ε2": 21}, "dip_in_reflectance": {"wavelength_nm": 690, "reflectance_percent": 64}, "interband_ε2": {"0.5 eV": 103, "0.75 eV": 67, "1 eV": 48, "1.25 eV": 37, "1.5 eV": 23, "2 eV": 20, "3 eV": 8.1, "5 eV": 2.8}, "plasmonic_quality_−ε1/ε2_at_633_nm": 0.55, "colour_CIELAB": {"L*": 85, "a*": 0, "b*": -1, "C*": 1}, "sunlight_absorbed_by_an_opaque_piece_percent": 30, "daylight_through_a_10_nm_film_percent": 23, "absorption_of_a_small_sphere_in_water_um2_per_um3": {"400 to 700 nm": 16, "700 to 1350 nm": 4.2}, "mean_interband_ε2_from_800_to_2500_nm": 52}, "structure": {"cell": {"a": 14.314}, "sites": [["Y", "24e", 0.2982, 0, 0], ["Mg", "4a", 0, 0, 0], ["Mg", "24d", 0, 0.25, 0.25], ["Mg", "32f", 0.1213, 0.1213, 0.1213], ["Mg", "32f", 0.332, 0.332, 0.332], ["Zn", "4b", 0.5, 0.5, 0.5]], "relaxed_in": "r²SCAN", "starting_structure": "a guess, made by putting other elements into another crystal's structure, and relaxing or resizing it with learned potentials"}, "ground_state": {"method": "r²SCAN", "program": "dft", "energy_above_hull_meV_per_atom": 6, "magnetic_order": "none"}, "notes_on_the_results": {"notes": ["With the transitions between bands, the lowest plasmon lies at 11.31 eV, where the mean ε₁ rises through zero and ε₂, with the free electrons' part, is 0.13.", "The mean ε₂ of the transitions between bands is already over 1 at 0.3 eV, the lowest energy that is looked at, so no onset is given. A clear window, in which it stays under 1 just above the plasmon, is looked for only where the plasmon lies under 5 eV.", "The absorption of a small sphere of it in water has no strong, clear peak between 0.5 and 5 eV, but rises to 184 μm² per μm³ by 5 eV. The sphere's plasmon needs ε₁ near −3.5 and a small ε₂."]}, "run_times": {"this_property": ["r²SCAN single point with independent-particle optics (30 atoms, 5×5×5 k-mesh, 388 bands, k·p interpolation between the k-points): 86 s on 16 vCPUs (Intel Xeon)."]}}